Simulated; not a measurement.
{"material": "amorphous SiO₂/largely crystalline HfO₂ with an oxide layer of Ho", "family": "dipole layers between amorphous silica and largely crystalline hafnia", "design": {"dopant": "Ho", "codopant": null, "share": 50}, "added_cations_1e14_per_cm2": {"Ho": 7.26}, "method": "Learned potentials made this structure. NEP89 quenched the two films, and PET-MAD relaxed them, and then, with every mass set to 25 u, melted the middle of the stack at 5000 K, held it at 3200 K for 4.5 ps, cooled it to 1400 K in 9 ps and then to 100 K, and relaxed it. r²SCAN in our DFT code at 500 eV (PAW, Γ point, dipole correction) then relaxed it for up to 12 steps, towards 0.12 eV/Å. Atoms tagged 0 stayed where the potentials put them, and those tagged 2 moved as one body. The undoped stacks' and crystalline oxides' values were calculated beforehand in our DFT code, with the same PAW files. A threshold shift is the vacuum step of a blank, which is the same stack with a layer of HfO₂, less this stack's. The learned potential is poor for open 4f shells, so it melted Y in place of Ho, and only the DFT relaxation tells the two apart. There Ho is trivalent, with its 4f electrons held in the core, so their levels are left out of the gap.", "check_against_measurements": "This method missed its check: for six elements, differences between mean shifts were 0.32 V off, where 0.25 was allowed and predicting no change gives 0.44. That supports a large change's direction, and not its size. The other quantities are unchecked. No measured shift was compared for Ho.", "limits": "There is no silicon channel, gate metal or fixed charge, and the layer was put at the interface by hand. The potentials have no explicit long-range electrostatics. PET-MAD's energies favour large dipoles more than r²SCAN's do, so it probably exaggerates differences between layers. The slab's free faces can set its gap. The melt's height is fixed by an assumed volume for each oxide, which the added thickness mostly repeats.", "note": "This is one small glass. Its step scatters from glass to glass by 0.6 to 1.2 V, depending on the layer, so only the mean of many is a prediction. A state's shares are as our DFT code divides it among the atoms, and another division would give other shares.", "caution": "Some of these results are doubtful; see the notes after them.", "zero_of_the_shifts": "The blank only adds HfO₂ to HfO₂, which should shift nothing, yet its vacuum step lies 0.26 ± 0.05 V from that of the stack with no layer, for an unknown cause. So the zero of these shifts is unsure by about that much, and those from the blank were mostly more negative than the measured ones.", "threshold_shift_of_all_cells_V": {"mean": -0.288, "standard_error": 0.065, "cells": 128, "mean_from_the_stack_with_no_layer": -0.023}, "r2SCAN": {"vacuum_step_hafnia_less_silica_eV": -1.298, "slab_gap_eV": 4.327, "highest_filled_state_shares": {"O": 0.95, "Si": 0.01, "Hf": 0.02, "Ho": 0.02}, "lowest_empty_state_shares": {"O": 0.41, "Si": 0.0, "Hf": 0.58, "Ho": 0.01}, "threshold_shift_V": -0.362, "largest_force_left_eV_per_angstrom": 0.073, "dopants": {"Ho": {"effective_coordination_number": 5.24, "oxygen_bond_angstrom": 2.254, "share_of_its_oxygens_on_Si": 0.42, "share_of_its_oxygens_on_Hf": 0.75}}, "Si_O_Si_bridges": 42, "oxygens_on_one_Si": 12, "O_O_bonds": 0}, "structure_from_the_learned_potentials": {"cell_angstrom": [10.5, 10.5, 29.0], "elements": "O O O O O O Si O O O O Si O Si O O O O O O Si Si O O O Si O O Si Si O O Si O O O Si Si O O O Si O Si O Si O O O O O Si Si Si O O Si Si O Si O Si O Si O O O Si O O O Si O Hf Hf O O Hf O Hf Hf O O Hf O O Hf O O O O O Hf Hf Hf O O O O O O Hf O Hf O O O Hf O Hf O Hf Hf Hf O O Hf O O O O O O Hf O O O O O O O O Hf O O O Hf Hf O O Hf Hf O O O Ho Ho O Ho Ho O O O O O O Ho Ho Ho O Ho O O O", "tags": "01110010100100101010101110010100001011001011010001100111001001001101110112221122112222222111111122212222122211122111112121111222112112212122211111111111111111111111", "positions_angstrom": [[5.513, 0.102, 5.493], [9.684, 0.58, 9.764], [10.134, 6.444, 12.424], [6.165, 6.945, 10.295], [1.048, 9.253, 6.257], [4.401, 6.578, 8.381], [4.286, 3.885, 9.619], [0.268, 1.223, 5.452], [6.621, 1.885, 12.222], [9.171, 1.807, 7.438], [7.974, 6.078, 5.324], [5.651, 3.19, 12.104], [6.774, 4.021, 6.302], [9.333, 6.546, 8.066], [8.347, 0.054, 11.99], [2.059, 8.61, 8.57], [9.872, 8.718, 10.991], [5.366, 3.629, 8.384], [9.548, 6.524, 9.691], [2.837, 3.448, 8.944], [5.104, 7.656, 9.33], [8.251, 4.642, 6.102], [4.132, 5.186, 10.582], [4.71, 6.773, 12.701], [6.46, 4.68, 12.049], [6.03, 10.327, 8.507], [4.247, 4.987, 6.339], [6.41, 0.185, 10.062], [10.263, 1.562, 8.59], [2.37, 8.494, 10.104], [8.074, 7.434, 7.511], [4.642, 2.486, 6.085], [9.298, 1.867, 5.818], [9.106, 3.44, 5.38], [0.309, 0.452, 12.261], [2.879, 0.58, 5.992], [6.729, 0.338, 11.668], [5.068, 3.191, 15.132], [4.71, 0.629, 7.966], [7.489, 8.835, 5.397], [4.811, 3.323, 13.516], [4.408, 0.924, 6.376], [1.498, 7.242, 10.736], [1.96, 0.575, 11.793], [7.22, 0.104, 7.454], [6.011, 6.37, 11.82], [5.75, 8.758, 8.27], [9.016, 5.047, 7.492], [2.831, 7.26, 6.436], [2.055, 1.947, 10.993], [1.913, 9.879, 10.712], [1.318, 0.357, 6.372], [1.547, 7.996, 7.163], [1.634, 3.251, 10.092], [3.838, 7.243, 16.221], [1.429, 4.444, 11.114], [7.268, 7.373, 6.077], [4.265, 6.544, 6.759], [6.042, 9.705, 12.586], [5.257, 3.793, 6.771], [1.049, 0.831, 7.909], [7.469, 3.83, 16.856], [5.643, 7.14, 6.117], [7.098, 10.354, 5.842], [4.813, 2.825, 10.784], [3.96, 8.308, 10.32], [0.276, 7.023, 7.445], [9.729, 10.299, 11.161], [4.209, 4.21, 16.046], [0.255, 2.923, 9.286], [8.124, 0.929, 5.18], [10.326, 7.158, 10.979], [7.017, 8.664, 17.397], [0.441, 1.871, 23.389], [0.442, 7.126, 23.388], [5.694, 3.024, 23.811], [9.245, 9.896, 20.118], [0.469, 0.231, 19.534], [9.195, 8.276, 23.812], [9.192, 9.711, 22.284], [2.633, 1.033, 16.499], [0.046, 2.11, 19.246], [2.187, 8.274, 23.814], [7.441, 7.127, 23.393], [7.441, 0.622, 21.803], [3.941, 0.622, 21.801], [2.192, 4.46, 22.291], [5.692, 8.275, 23.82], [9.192, 5.833, 23.761], [5.666, 9.702, 20.197], [8.555, 7.338, 19.471], [7.16, 5.284, 17.57], [4.097, 0.38, 19.608], [0.412, 7.287, 14.459], [7.458, 8.667, 13.978], [9.036, 3.534, 16.78], [7.445, 3.348, 21.996], [3.942, 5.873, 21.806], [0.445, 5.864, 21.808], [3.802, 5.43, 18.197], [0.443, 3.339, 21.999], [3.941, 7.124, 23.392], [5.689, 0.584, 23.758], [2.191, 9.709, 22.283], [3.1, 1.86, 18.323], [0.442, 8.588, 21.989], [2.194, 5.831, 23.762], [5.693, 4.464, 22.287], [6.676, 3.685, 15.368], [7.404, 8.986, 19.299], [5.921, 7.194, 19.342], [5.691, 9.712, 22.288], [9.195, 4.462, 22.29], [7.487, 5.775, 19.626], [5.677, 4.7, 20.146], [9.068, 4.408, 20.013], [2.654, 5.584, 16.414], [1.292, 7.284, 16.34], [2.19, 3.021, 23.819], [6.668, 2.798, 17.806], [3.942, 3.347, 22.002], [2.157, 4.436, 20.161], [5.352, 1.898, 19.885], [4.115, 6.497, 19.799], [9.49, 3.052, 14.041], [9.191, 0.581, 23.756], [3.943, 8.595, 22.003], [0.441, 0.615, 21.804], [7.353, 7.057, 12.474], [1.298, 10.246, 17.692], [7.441, 5.874, 21.808], [9.845, 5.652, 14.998], [2.617, 8.623, 17.236], [9.192, 3.023, 23.816], [5.69, 5.833, 23.76], [4.182, 10.059, 17.7], [7.442, 1.878, 23.385], [0.497, 4.017, 19.261], [7.441, 8.596, 22.002], [2.19, 0.579, 23.755], [3.941, 1.874, 23.387], [0.134, 3.825, 15.478], [2.251, 10.174, 20.212], [7.445, 6.854, 14.932], [2.774, 9.811, 15.513], [2.689, 5.722, 12.251], [4.604, 3.447, 18.539], [4.651, 1.716, 15.727], [6.031, 7.039, 16.528], [7.496, 1.926, 19.801], [7.831, 0.094, 14.937], [1.834, 4.925, 14.698], [7.504, 0.362, 18.436], [2.115, 7.582, 13.47], [9.626, 8.786, 14.22], [2.998, 0.266, 12.925], [8.322, 5.306, 13.55], [6.333, 0.096, 16.548], [3.922, 8.932, 13.742], [1.123, 4.477, 17.386], [9.72, 0.851, 14.294], [2.9, 7.815, 19.04], [5.748, 8.884, 15.075], [1.024, 1.878, 15.601]]}, "structure_after_r2SCAN": {"cell_angstrom": [10.5, 10.5, 29.0], "elements": "O O O O O O Si O O O O Si O Si O O O O O O Si Si O O O Si O O Si Si O O Si O O O Si Si O O O Si O Si O Si O O O O O Si Si Si O O Si Si O Si O Si O Si O O O Si O O O Si O Hf Hf O O Hf O Hf Hf O O Hf O O Hf O O O O O Hf Hf Hf O O O O O O Hf O Hf O O O Hf O Hf O Hf Hf Hf O O Hf O O O O O O Hf O O O O O O O O Hf O O O Hf Hf O O Hf Hf O O O Ho Ho O Ho Ho O O O O O O Ho Ho Ho O Ho O O O", "tags": "01110010100100101010101110010100001011001011010001100111001001001101110112221122112222222111111122212222122211122111112121111222112112212122211111111111111111111111", "positions_angstrom": [[5.513, 0.102, 5.493], [9.686, 0.564, 9.733], [10.173, 6.46, 12.358], [6.214, 6.9, 10.207], [1.048, 9.253, 6.257], [4.401, 6.578, 8.381], [4.293, 3.835, 9.602], [0.268, 1.223, 5.452], [6.698, 1.881, 12.162], [9.171, 1.807, 7.438], [7.974, 6.078, 5.324], [5.727, 3.179, 11.964], [6.774, 4.021, 6.302], [9.333, 6.546, 8.066], [8.416, 0.028, 11.948], [2.059, 8.61, 8.57], [9.934, 8.701, 10.906], [5.366, 3.629, 8.384], [9.552, 6.49, 9.677], [2.837, 3.448, 8.944], [5.126, 7.647, 9.314], [8.251, 4.642, 6.102], [4.187, 5.111, 10.587], [4.826, 6.714, 12.636], [6.572, 4.641, 11.9], [6.03, 10.327, 8.507], [4.247, 4.987, 6.339], [6.466, 0.209, 10.023], [10.263, 1.562, 8.59], [2.404, 8.459, 10.093], [8.074, 7.434, 7.511], [4.642, 2.486, 6.085], [9.298, 1.867, 5.818], [9.106, 3.44, 5.38], [0.381, 0.428, 12.198], [2.879, 0.58, 5.992], [6.801, 0.338, 11.613], [5.193, 3.15, 14.888], [4.71, 0.629, 7.966], [7.489, 8.835, 5.397], [4.819, 3.371, 13.316], [4.408, 0.924, 6.376], [1.54, 7.188, 10.67], [2.037, 0.565, 11.736], [7.22, 0.104, 7.454], [6.106, 6.316, 11.727], [5.75, 8.758, 8.27], [9.016, 5.047, 7.492], [2.831, 7.26, 6.436], [2.081, 1.936, 10.94], [1.951, 9.848, 10.685], [1.318, 0.357, 6.372], [1.547, 7.996, 7.163], [1.632, 3.252, 10.079], [3.984, 7.165, 15.939], [1.447, 4.444, 11.101], [7.268, 7.373, 6.077], [4.265, 6.544, 6.759], [6.106, 9.665, 12.459], [5.257, 3.793, 6.771], [1.049, 0.831, 7.909], [7.605, 3.738, 16.512], [5.643, 7.14, 6.117], [7.098, 10.354, 5.842], [4.874, 2.736, 10.686], [3.995, 8.28, 10.334], [0.276, 7.023, 7.445], [9.798, 10.272, 11.111], [4.396, 4.157, 15.864], [0.245, 2.925, 9.287], [8.124, 0.929, 5.18], [10.384, 7.141, 10.91], [7.249, 8.653, 17.037], [0.553, 1.767, 22.989], [0.554, 7.022, 22.987], [5.806, 2.92, 23.411], [9.389, 9.768, 19.738], [0.58, 0.14, 19.151], [9.307, 8.172, 23.412], [9.304, 9.607, 21.883], [2.748, 0.953, 16.143], [0.149, 2.006, 18.848], [2.298, 8.169, 23.413], [7.553, 7.023, 22.992], [7.553, 0.518, 21.403], [4.053, 0.518, 21.401], [2.304, 4.356, 21.89], [5.804, 8.171, 23.42], [9.304, 5.729, 23.361], [5.766, 9.585, 19.803], [8.694, 7.248, 19.106], [7.33, 5.202, 17.198], [4.209, 0.314, 19.238], [0.481, 7.318, 14.277], [7.573, 8.648, 13.815], [9.165, 3.399, 16.445], [7.557, 3.244, 21.596], [4.053, 5.769, 21.405], [0.556, 5.76, 21.408], [3.832, 5.357, 17.938], [0.555, 3.235, 21.598], [4.053, 7.02, 22.992], [5.8, 0.48, 23.357], [2.302, 9.605, 21.882], [3.221, 1.786, 17.958], [0.553, 8.484, 21.589], [2.306, 5.727, 23.362], [5.805, 4.36, 21.886], [6.812, 3.624, 15.027], [7.56, 8.927, 18.94], [6.074, 7.104, 18.836], [5.803, 9.608, 21.888], [9.307, 4.358, 21.89], [7.632, 5.69, 19.234], [5.807, 4.629, 19.758], [9.144, 4.271, 19.63], [2.794, 5.517, 16.133], [1.427, 7.197, 16.119], [2.301, 2.917, 23.419], [6.756, 2.728, 17.449], [4.054, 3.243, 21.601], [2.26, 4.248, 19.787], [5.467, 1.832, 19.526], [4.287, 6.47, 19.448], [9.595, 3.057, 13.754], [9.302, 0.477, 23.356], [4.054, 8.491, 21.603], [0.553, 0.51, 21.404], [7.457, 7.022, 12.33], [1.426, 10.169, 17.324], [7.552, 5.77, 21.408], [10.034, 5.607, 14.798], [2.761, 8.549, 16.928], [9.304, 2.919, 23.416], [5.802, 5.729, 23.36], [4.331, 10.004, 17.346], [7.554, 1.774, 22.985], [0.594, 3.902, 18.899], [7.553, 8.491, 21.601], [2.302, 0.475, 23.354], [4.052, 1.77, 22.986], [0.301, 3.77, 15.165], [2.362, 10.107, 19.829], [7.651, 6.839, 14.76], [2.912, 9.712, 15.219], [2.786, 5.624, 12.25], [4.693, 3.383, 18.196], [4.78, 1.663, 15.428], [6.18, 7.018, 16.302], [7.583, 1.925, 19.439], [7.876, 0.098, 14.721], [2.056, 4.786, 14.398], [7.629, 0.325, 18.141], [2.201, 7.54, 13.306], [9.731, 8.838, 14.073], [3.135, 0.265, 12.81], [8.452, 5.284, 13.393], [6.415, 0.07, 16.299], [4.059, 8.858, 13.517], [1.246, 4.388, 17.049], [9.747, 0.875, 14.122], [3.08, 7.802, 18.753], [5.851, 8.816, 14.881], [1.122, 1.798, 15.277]]}, "notes_on_the_results": {"known_limit": "Where our DFT code holds a lanthanide's 4f shell in the core, it uses pslibrary's PAW files with an added f projector. That projector was set by agreement with VASP, so a repeat in VASP isn't wholly independent. "}, "run_times": ["melt and quench of 2 cells with the learned potential PET-MAD, 64 runs (164 atoms): 2,412 to 5,199 s each on 4 vCPUs (AMD EPYC, Intel Xeon).", "r²SCAN relaxation in our DFT code, 128 runs (164 atoms): 117 to 1,041 s each on 16 vCPUs (AMD EPYC, Intel Xeon).", "HSE06 single point in our DFT code, 4 runs (164 atoms): 493 to 879 s each on 16 vCPUs (AMD EPYC, Intel Xeon)."]}